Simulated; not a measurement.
{"formula": "GdMo16O44", "space_group": "P1", "property": "orbital make-up of the electronic states", "method": {"name": "r²SCAN+U (U = 2.7 eV on Mo), with Löwdin's projections of the states", "program": "our DFT code", "known_error": "In our tests on eleven compounds of Cr to Ni, VASP's U, which acts on other orbitals than our DFT code's, gave the d states 1 to 9 points more of the valence edge, in one made the lowest empty state another band's, and moved the d states' centre up by up to 0.4 eV and the anion's p down by up to 0.6 in the five where those were compared, while another choice of orbitals often changes a share by 10 to 60% of itself."}, "notes": ["Our DFT code projects the states on free atoms' orbitals, made orthogonal by Löwdin's method, and our own script averages over energy, so counts and shares are approximate.", "A shell's centre is the mean energy of the middle 80% of its filled states, over all its element's atoms, and its marks are the means around their 10% and 90% points. Its count includes its share of the bonds, so a formally empty shell has one too.", "What a shell has below the lowest energy that is counted, as in the 2s bands of N, O and F, is left out, so its count can be short.", "r²SCAN puts Gd's filled 4f states about 3 eV too high, and its empty ones too low.", "Energies are from the valence-band top, and states are counted down to −12 eV. A shell may have gaps between its marks, so its centre is a mean and needn't be a level. Weight in a distant band can pull a mark far out, and the centre too.", "The U lowers the filled states of the shell that it acts on and raises the empty ones, so these figures depend on its size.", "The shares of the highest filled and the lowest empty state are means over any states that are degenerate with them. Those within 0.3 eV can differ, since a flatter band nearby can outweigh that state.", "The rest of the states lies in shells that aren't named, such as most elements' outer s, or in no orbital, as between the atoms. Most metals' empty p shells aren't projected on, so their neighbours' counts and shares take in part of that weight.", "The d shell of Gd is wide enough to take in part of the neighbours' states, so its weight in the filled states can be too high.", "These states are calculated without spin–orbit coupling, which would split Gd 4f.", "The remaining notes are on the crystal's structure and ground state.", "The gap in r²SCAN+U may be too narrow, but a U on Mo or W can also open a gap in a crystal that is really a metal.", "r²SCAN+U can choose the wrong magnetic order, or give one to a crystal that really has none.", "With a U, an order of the d orbitals can distort a crystal far more than it really does."], "caution": "The crystal's structure or ground state is in some doubt; see the notes after the results.", "values": {"filled_shells": {"Gd 5d": {"electrons_per_atom": 1.0, "centre_eV": -5.14, "lower_mark_eV": -6.6, "upper_mark_eV": -3.3}, "Gd 4f": {"electrons_per_atom": 7.0, "centre_eV": -4.49, "lower_mark_eV": -5.0, "upper_mark_eV": -4.0}, "Mo 4d": {"electrons_per_atom": 3.5, "centre_eV": -5.53, "lower_mark_eV": -7.3, "upper_mark_eV": -1.6}, "O 2p": {"electrons_per_atom": 4.8, "centre_eV": -4.45, "lower_mark_eV": -6.8, "upper_mark_eV": -2.7}}, "shares_within_0.3_eV_of_the_valence_band_top_percent": {"Mo 4d": 54, "O 2p": 43, "the rest": 3}, "shares_within_0.3_eV_of_the_conduction_band_bottom_percent": {"Mo 4d": 70, "O 2p": 27, "the rest": 4}, "shares_of_the_highest_filled_state_percent": {"Mo 4d": 52, "O 2p": 44, "the rest": 3}, "shares_of_the_lowest_empty_state_percent": {"Mo 4d": 64, "O 2p": 31, "the rest": 4}, "other_spins_edge_below_the_valence_band_top_eV": 0.56, "other_spins_edge_above_the_conduction_band_bottom_eV": 0.07, "top_and_bottom_have_opposite_spins": true}, "structure": {"cell": {"a": 10.869, "b": 10.948, "c": 11.119, "alpha": 90.39, "beta": 118.63, "gamma": 119.74}, "sites": [["Gd", "1a", 0, 0, 0], ["Mo", "1a", 0.19, 0.3315, 0.6195], ["Mo", "1a", 0.2328, 0.5767, 0.387], ["Mo", "1a", 0.2477, 0.6239, 0.859], ["Mo", "1a", 0.2663, 0.8304, 0.1475], ["Mo", "1a", 0.2776, 0.8632, 0.6227], ["Mo", "1a", 0.2928, 0.129, 0.8618], ["Mo", "1a", 0.3003, 0.1479, 0.4406], ["Mo", "1a", 0.3133, 0.4376, 0.1442], ["Mo", "1a", 0.6854, 0.5577, 0.8537], ["Mo", "1a", 0.7017, 0.8483, 0.5596], ["Mo", "1a", 0.7131, 0.1258, 0.3746], ["Mo", "1a", 0.7131, 0.8744, 0.1362], ["Mo", "1a", 0.7319, 0.1666, 0.8489], ["Mo", "1a", 0.7588, 0.3736, 0.1448], ["Mo", "1a", 0.7712, 0.4246, 0.6111], ["Mo", "1a", 0.8056, 0.6671, 0.3724], ["O", "1a", 0.009, 0.4829, 0.2572], ["O", "1a", 0.0445, 0.7771, 0.498], ["O", "1a", 0.086, 0.8316, 0.0824], ["O", "1a", 0.1709, 0.086, 0.2523], ["O", "1a", 0.1766, 0.007, 0.9235], ["O", "1a", 0.1868, 0.2091, 0.7566], ["O", "1a", 0.2027, 0.1879, 0.5095], ["O", "1a", 0.2263, 0.4589, 0.497], ["O", "1a", 0.2258, 0.4776, 0.7425], ["O", "1a", 0.2297, 0.4977, 0.9966], ["O", "1a", 0.2414, 0.4468, 0.2562], ["O", "1a", 0.2459, 0.2556, 0.0799], ["O", "1a", 0.2634, 0.7197, 0.4985], ["O", "1a", 0.2672, 0.765, 0.0021], ["O", "1a", 0.2709, 0.7537, 0.7485], ["O", "1a", 0.2735, 0.7131, 0.2566], ["O", "1a", 0.3097, 0.0293, 0.7517], ["O", "1a", 0.3223, 0.0064, 0.5012], ["O", "1a", 0.4511, 0.0148, 0.2515], ["O", "1a", 0.4591, 0.4364, 0.7483], ["O", "1a", 0.4956, 0.6877, 0.4962], ["O", "1a", 0.502, 0.2709, 0.009], ["O", "1a", 0.5023, 0.3103, 0.5013], ["O", "1a", 0.5071, 0.7298, 0.9906], ["O", "1a", 0.5385, 0.5593, 0.2453], ["O", "1a", 0.5429, 0.9842, 0.743], ["O", "1a", 0.6852, 0.9938, 0.5049], ["O", "1a", 0.6881, 0.9674, 0.2446], ["O", "1a", 0.7246, 0.2861, 0.7438], ["O", "1a", 0.7358, 0.2503, 0.2462], ["O", "1a", 0.7359, 0.2776, 0.5015], ["O", "1a", 0.7389, 0.2331, 0.9996], ["O", "1a", 0.7524, 0.7387, 0.9195], ["O", "1a", 0.7589, 0.5533, 0.7426], ["O", "1a", 0.7668, 0.4933, 0.9993], ["O", "1a", 0.7737, 0.5392, 0.5012], ["O", "1a", 0.7779, 0.521, 0.2515], ["O", "1a", 0.7964, 0.8094, 0.4871], ["O", "1a", 0.8252, 0.8007, 0.2426], ["O", "1a", 0.8281, 0.9979, 0.0728], ["O", "1a", 0.8313, 0.9052, 0.7473], ["O", "1a", 0.9092, 0.1619, 0.9057], ["O", "1a", 0.9669, 0.2264, 0.5003], ["O", "1a", 0.9909, 0.5164, 0.741]], "relaxed_in": "r²SCAN+U (U = 2.7 eV on Mo)", "starting_structure": "a calculated one from the Open Quantum Materials Database"}, "ground_state": {"method": "r²SCAN+U", "program": "our DFT code", "energy_above_hull_meV_per_atom": 2, "magnetic_order": "ferrimagnetic"}, "notes_on_the_results": {"notes": ["The remaining notes are on the crystal's structure and ground state.", "The crystal's relaxation began in space group R-3 with 61 atoms in the primitive cell, and didn't keep that symmetry.", "Against the structure on which the magnetic orders were first compared, the lowest one's relaxation shifts atoms by up to 0.10 Å.", "The electrons with a U may settle in several states, and this is the lowest that a search found in this cell."]}, "run_times": {"this_property": ["Our DFT code, r²SCAN+U single point with density of states (61 atoms, 4×4×4 k-mesh, 252-point k-mesh for the density of states, spin-polarised): 41 min on 32 vCPUs (AMD EPYC)."]}}